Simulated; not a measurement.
{"subject": "Diffusion of Ir along the Σ3 (112)[1-10] symmetric tilt boundary of Mo (bcc)", "series": ["Solutes and the host's own atoms diffusing along the Σ3 (112)[1-10] symmetric tilt boundary of Mo (bcc), in which the moving element changes", "Diffusion of Ir along grain boundaries of Mo (bcc), in which the boundary changes", "Diffusion of Ir along the Σ3 (112)[1-10] symmetric tilt boundary of metals, in which the host changes"], "method": "Plane-wave PAW r²SCAN, at a cutoff of 570 eV, with no spin–orbit coupling, zero-point energy, tunnelling or entropy. The periodic cell has 120 sites and one defect, 8.9 Å from its images. Its size is fixed, as are the atoms at its second boundary, 12.9 Å away. The perfect crystal's cell has 128 sites, and meshes that are about as dense. A learned potential proposed the defect's forms and the hops between them, some of several atoms at once, within about 4.5 Å of the boundary. An optimiser of ours then relaxed on r²SCAN's forces the forms that might be lowest, and the forms and saddles of the lowest routes, aiming at 0.03 eV/Å, on 6 k-points and with a Gaussian smearing of 0.25 eV. Those runs had no spin. Hops in which atoms pass from site to site in a ring round the cell were left out. Each relaxed hop was traced from end to end, in steps that move no atom by more than about 1 Å, so a short one may have no points but its ends and its top. No frequencies were calculated. Each energy is a single point on 30 k-points, with a search for lower electronic states, extrapolated from a smearing of 0.15 eV. There the program solves a few k-points and interpolates to the rest, and the search's trials take a coarser mesh. The other methods are such single points on r²SCAN's deciding structures, on 30 k-points, scaled to their own volume of Mo: PBEsol (330 eV, lengths × 0.9932) and RPBE (330 eV, lengths × 1.008). Lengths, charges and moments are r²SCAN's. A route is a chain of hops that carries Ir on without end, at least partly along the named direction, and its migration barrier is its highest point over that defect's lowest form. A guest and its vacancy or extra atom travel together, within about half the cell's width, so routes on which they part are left out. Each activation energy counts from the lowest state in its own cell, so where the boundary binds the mover it can have a higher one than the crystal and still carry more. An activation energy adds the cost of forming that defect from the lowest state of Ir in the same cell, with the host's atoms taken from or given to the perfect crystal.", "known_errors": "In random cases without a gap, a second search, twice as hard and on another potential, changed the easiest direction's value by 0.03 eV on average (2% of the mean value), and by over 0.1 eV in 4 of 32, and the other direction's by 0.02 eV on average (1% of the mean value), and by over 0.1 eV in 3 of 32. In tests, mostly of metals' grain boundaries, a new search in a cell of about twice the area changed the easiest direction's value by 0.15 eV on average (8% of the mean value), and by over 0.1 eV in 7 of 12, and the other direction's by 0.13 eV on average (6% of the mean value), and by over 0.1 eV in 3 of 11. One ordered boundary or interface at 0 K isn't a real one, which is more disordered and has many routes.", "lab_check": "This sort missed its lab check, of activation energies in metals. Differences between guests in one metal were off by 0.41 eV, or 148% of their measured size. Differences between metals' self-diffusion were off by 0.50 eV, or 54% of their measured size. Most guests' measurements are of the triple product, which includes segregation, and were compared with the route's top over the guest in the perfect crystal. The median of three of our higher-energy boundaries stood for a polycrystal. Each was taken in its easiest direction, though a real polycrystal needs the harder ones too.", "clean_boundary": {"method": "r²SCAN", "crystal": "bcc", "sigma": 3, "disorientation_deg": 60.0, "energy_J_m2": 0.627, "excess_volume_A": 0.07, "work_of_separation_J_m2": 5.64, "roomiest_hole_radius_A": 1.95, "roomiest_hole_radius_in_the_bulk_A": 1.76, "repeat_in_coincidence_cells": 1, "found_by": "A search of 3,682 trials on interatomic potentials, ranked by the learned PET-MAD, varied the grains' slide, the boundary's number of atoms and its repeat, at the crystal's composition. r²SCAN relaxed the lowest candidates, and this is the lowest of those that ended soundly, or the simplest that ties with it."}, "in_the_perfect_crystal": [{"defect": "Ir on a site", "searched": {"PET-MAD": {"starts": 5, "forms": 1}, "r²SCAN": {"forms": 1}}, "forms": [{"form": "A", "Ir": {"neighbours_A": {"Mo": [2.76, 2.76, 2.76, 2.76, 2.76, 2.76, 2.76, 2.76, 3.1, 3.11, 3.11, 3.11, 3.11, 3.11]}, "next_atom_beyond_those_A": 4.45, "Voronoi_volume_A3": 15.9, "from_the_nearest_Mo_site_A": 0.0, "Bader_charge_e": -1.39}, "over_the_lowest_form_eV": {"r²SCAN": 0.0}}], "lowest_form_over_the_lowest_state_of_Ir_here_eV": {"r²SCAN": 0.0, "PBEsol": 0.0, "RPBE": 0.0}}, {"defect": "Ir in place of Mo, with one Mo vacancy", "searched": {"PET-MAD": {"starts": 25, "forms": 5, "paths": 10}, "r²SCAN": {"forms": 2, "paths": 2, "further_tops_looked_at": 1}}, "forms": [{"form": "A", "Ir": {"neighbours_A": {"Mo": [2.73, 2.73, 2.73, 2.73, 2.75, 2.75, 2.75, 3.09, 3.09, 3.09, 3.13, 3.13, 3.13]}, "next_atom_beyond_those_A": 4.43, "Voronoi_volume_A3": 17.1, "from_the_nearest_Mo_site_A": 0.01, "Bader_charge_e": -1.34}, "emptiest_Mo_site_before_it_was_emptied": {"neighbours_A": {"Mo": [2.73, 2.73, 2.73, 2.73, 2.73, 2.73, 2.73, 2.73, 3.15, 3.15, 3.15, 3.15, 3.15, 3.15]}, "next_atom_beyond_those_A": 4.46, "Voronoi_volume_A3": 15.6}, "nearest_atom_to_that_site_now_A": 2.67, "Ir_to_that_A": 2.72, "over_the_lowest_form_eV": {"r²SCAN": 0.0}}, {"form": "B", "Ir": {"neighbours_A": {"Mo": [2.72, 2.72, 2.72, 2.72, 2.78, 2.78, 2.78, 2.78, 3.1, 3.11, 3.11, 3.11, 3.17]}, "next_atom_beyond_those_A": 4.39, "Voronoi_volume_A3": 16.1, "from_the_nearest_Mo_site_A": 0.04, "Bader_charge_e": -1.44}, "emptiest_Mo_site_before_it_was_emptied": {"neighbours_A": {"Mo": [2.73, 2.73, 2.73, 2.73, 2.73, 2.73, 2.73, 2.73, 3.15, 3.15, 3.15, 3.15, 3.15, 3.15]}, "next_atom_beyond_those_A": 4.46, "Voronoi_volume_A3": 15.6}, "nearest_atom_to_that_site_now_A": 2.71, "Ir_to_that_A": 3.11, "over_the_lowest_form_eV": {"r²SCAN": 0.31}}], "lowest_form_over_the_lowest_state_of_Ir_here_eV": {"r²SCAN": 2.52, "PBEsol": 2.48, "RPBE": 2.27}, "main_hops": [{"hop": 1, "between_forms": ["A", "A"], "atoms_that_move_A": [["Ir", 2.71]], "Ir_at_the_top": {"neighbours_A": {"Mo": [2.66, 2.66, 2.66, 2.66, 2.66, 2.66]}, "next_atom_beyond_those_A": 3.35, "Voronoi_volume_A3": 19.0, "Bader_charge_e": -1.11}, "top_over_its_two_ends_eV": {"r²SCAN": [1.16, 1.16]}, "top_over_the_lowest_form_eV": {"r²SCAN": 1.16}}, {"hop": 2, "between_forms": ["A", "B"], "atoms_that_move_A": [["Mo", 2.66]], "Mo_at_the_top": {"neighbours_A": {"Mo": [2.65, 2.65, 2.65, 2.65, 2.73], "Ir": [2.65]}, "next_atom_beyond_those_A": 3.26, "Voronoi_volume_A3": 19.2, "Bader_charge_e": 0.27}, "top_over_its_two_ends_eV": {"r²SCAN": [1.26, 0.95]}, "top_over_the_lowest_form_eV": {"r²SCAN": 1.26}}], "lowest_route_in_any_direction": {"hops_in_a_repeat": 5, "repeat_A": 2.74, "highest_hop": 2, "migration_barrier_eV": {"r²SCAN": 1.26, "PBEsol": 1.14, "RPBE": 1.09}}}, {"defect": "Ir as an interstitial, or on a site beside an interstitial Mo atom", "not_calculated": "The learned potential put this defect's forms, and any routes that it found, over 1 eV above another's."}], "at_the_boundary": [{"defect": "Ir on a site", "searched": {"PET-MAD": {"starts": 20, "forms": 4}, "r²SCAN": {"forms": 3}}, "forms": [{"form": "A", "Ir": {"height_A": 1.4, "neighbours_A": {"Mo": [2.69, 2.7, 2.7, 2.7, 2.73, 2.78, 2.84, 2.84, 3.03, 3.09, 3.09, 3.1, 3.1]}, "next_atom_beyond_those_A": 3.83, "Voronoi_volume_A3": 15.9, "from_the_nearest_Mo_site_A": 0.08, "Bader_charge_e": -1.37}, "over_the_lowest_form_eV": {"r²SCAN": 0.0}}], "lowest_form_over_the_lowest_state_of_Ir_here_eV": {"r²SCAN": 0.0, "PBEsol": 0.0, "RPBE": 0.0}}, {"defect": "Ir in place of Mo, with one Mo vacancy", "searched": {"PET-MAD": {"starts": 111, "forms": 84, "paths": 189}, "r²SCAN": {"forms": 12, "paths": 10, "further_tops_looked_at": 7}}, "forms": [{"form": "A", "Ir": {"height_A": 1.37, "neighbours_A": {"Mo": [2.66, 2.66, 2.67, 2.72, 2.78, 2.84, 2.84, 2.99, 3.04, 3.05, 3.17, 3.18]}, "next_atom_beyond_those_A": 3.67, "Voronoi_volume_A3": 17.3, "from_the_nearest_Mo_site_A": 0.14, "Bader_charge_e": -1.3}, "emptiest_Mo_site_before_it_was_emptied": {"height_A": 1.36, "neighbours_A": {"Mo": [2.69, 2.71, 2.71, 2.72, 2.73, 2.73, 2.77, 2.77, 3.13, 3.14, 3.14, 3.17, 3.17]}, "next_atom_beyond_those_A": 3.85, "Voronoi_volume_A3": 15.9}, "nearest_atom_to_that_site_now_A": 2.56, "Ir_to_that_A": 2.59, "over_the_lowest_form_eV": {"r²SCAN": 0.0}}, {"form": "B", "Ir": {"height_A": 0.02, "neighbours_A": {"Mo": [2.69, 2.72, 2.73, 2.74, 2.74, 2.75, 2.8, 3.09, 3.12, 3.13, 3.14, 3.15, 3.17]}, "next_atom_beyond_those_A": 4.42, "Voronoi_volume_A3": 17.0, "from_the_nearest_Mo_site_A": 0.05, "Bader_charge_e": -1.36}, "emptiest_Mo_site_before_it_was_emptied": {"height_A": 1.36, "neighbours_A": {"Mo": [2.69, 2.71, 2.71, 2.72, 2.73, 2.73, 2.77, 2.77, 3.13, 3.14, 3.14, 3.17, 3.17]}, "next_atom_beyond_those_A": 3.85, "Voronoi_volume_A3": 15.9}, "nearest_atom_to_that_site_now_A": 2.52, "Ir_to_that_A": 2.82, "over_the_lowest_form_eV": {"r²SCAN": 0.05}}, {"form": "C", "Ir": {"height_A": 1.35, "neighbours_A": {"Mo": [2.64, 2.69, 2.7, 2.71, 2.71, 2.8, 2.8, 3.07, 3.09, 3.09, 3.11, 3.11]}, "next_atom_beyond_those_A": 3.78, "Voronoi_volume_A3": 17.2, "from_the_nearest_Mo_site_A": 0.08, "Bader_charge_e": -1.28}, "emptiest_Mo_site_before_it_was_emptied": {"height_A": 1.36, "neighbours_A": {"Mo": [2.69, 2.71, 2.71, 2.72, 2.73, 2.73, 2.77, 2.77, 3.13, 3.14, 3.14, 3.17, 3.17]}, "next_atom_beyond_those_A": 3.85, "Voronoi_volume_A3": 15.9}, "nearest_atom_to_that_site_now_A": 2.59, "Ir_to_that_A": 2.81, "over_the_lowest_form_eV": {"r²SCAN": 0.1}}, {"form": "D", "Ir": {"height_A": 1.37, "neighbours_A": {"Mo": [2.68, 2.69, 2.69, 2.71, 2.75, 2.8, 2.83, 2.83, 3.01, 3.07, 3.07, 3.12, 3.12]}, "next_atom_beyond_those_A": 3.96, "Voronoi_volume_A3": 15.8, "from_the_nearest_Mo_site_A": 0.1, "Bader_charge_e": -1.41}, "emptiest_Mo_site_before_it_was_emptied": {"height_A": 1.36, "neighbours_A": {"Mo": [2.69, 2.71, 2.71, 2.72, 2.73, 2.73, 2.77, 2.77, 3.13, 3.14, 3.14, 3.17, 3.17]}, "next_atom_beyond_those_A": 3.85, "Voronoi_volume_A3": 15.9}, "nearest_atom_to_that_site_now_A": 2.57, "Ir_to_that_A": 3.79, "over_the_lowest_form_eV": {"r²SCAN": 0.2}}, {"form": "E", "Ir": {"height_A": 2.59, "neighbours_A": {"Mo": [2.73, 2.73, 2.73, 2.74, 2.75, 2.75, 2.76, 3.04, 3.09, 3.12, 3.12, 3.13, 3.13]}, "next_atom_beyond_those_A": 4.41, "Voronoi_volume_A3": 17.1, "from_the_nearest_Mo_site_A": 0.03, "Bader_charge_e": -1.33}, "emptiest_Mo_site_before_it_was_emptied": {"height_A": 1.36, "neighbours_A": {"Mo": [2.69, 2.71, 2.71, 2.72, 2.73, 2.73, 2.77, 2.77, 3.13, 3.14, 3.14, 3.17, 3.17]}, "next_atom_beyond_those_A": 3.85, "Voronoi_volume_A3": 15.9}, "nearest_atom_to_that_site_now_A": 2.57, "Ir_to_that_A": 2.69, "over_the_lowest_form_eV": {"r²SCAN": 0.29}}, {"form": "F", "Ir": {"height_A": 1.41, "neighbours_A": {"Mo": [2.66, 2.7, 2.7, 2.71, 2.78, 2.8, 2.82, 3.02, 3.04, 3.07, 3.12, 3.14]}, "next_atom_beyond_those_A": 3.82, "Voronoi_volume_A3": 17.3, "from_the_nearest_Mo_site_A": 0.09, "Bader_charge_e": -1.29}, "emptiest_Mo_site_before_it_was_emptied": {"height_A": 2.61, "neighbours_A": {"Mo": [2.71, 2.71, 2.72, 2.73, 2.73, 2.73, 2.73, 2.76, 3.14, 3.14, 3.14, 3.14, 3.15, 3.19]}, "next_atom_beyond_those_A": 4.44, "Voronoi_volume_A3": 15.6}, "nearest_atom_to_that_site_now_A": 2.65, "Ir_to_that_A": 2.65, "over_the_lowest_form_eV": {"r²SCAN": 0.4}}, {"form": "G", "Ir": {"height_A": 2.59, "neighbours_A": {"Mo": [2.68, 2.71, 2.73, 2.75, 2.76, 2.77, 2.77, 2.78, 3.09, 3.1, 3.1, 3.14, 3.15]}, "next_atom_beyond_those_A": 4.4, "Voronoi_volume_A3": 16.0, "from_the_nearest_Mo_site_A": 0.04, "Bader_charge_e": -1.44}, "emptiest_Mo_site_before_it_was_emptied": {"height_A": 1.36, "neighbours_A": {"Mo": [2.69, 2.71, 2.71, 2.72, 2.73, 2.73, 2.77, 2.77, 3.13, 3.14, 3.14, 3.17, 3.17]}, "next_atom_beyond_those_A": 3.85, "Voronoi_volume_A3": 15.9}, "nearest_atom_to_that_site_now_A": 2.56, "Ir_to_that_A": 3.11, "over_the_lowest_form_eV": {"r²SCAN": 0.49}}, {"form": "H", "Ir": {"height_A": 1.23, "neighbours_A": {"Mo": [2.69, 2.69, 2.74, 2.77, 2.78, 2.78, 2.8, 3.07, 3.07, 3.15, 3.15, 3.16]}, "next_atom_beyond_those_A": 3.68, "Voronoi_volume_A3": 17.8, "from_the_nearest_Mo_site_A": 0.13, "Bader_charge_e": -1.29}, "emptiest_Mo_site_before_it_was_emptied": {"height_A": 1.36, "neighbours_A": {"Mo": [2.69, 2.71, 2.71, 2.72, 2.73, 2.73, 2.77, 2.77, 3.13, 3.14, 3.14, 3.17, 3.17]}, "next_atom_beyond_those_A": 3.85, "Voronoi_volume_A3": 15.9}, "nearest_atom_to_that_site_now_A": 2.59, "Ir_to_that_A": 2.59, "over_the_lowest_form_eV": {"r²SCAN": 0.58}}, {"form": "I", "Ir": {"height_A": 2.62, "neighbours_A": {"Mo": [2.72, 2.73, 2.73, 2.73, 2.73, 2.73, 2.78, 3.06, 3.06, 3.08, 3.11, 3.12, 3.18]}, "next_atom_beyond_those_A": 4.43, "Voronoi_volume_A3": 17.0, "from_the_nearest_Mo_site_A": 0.02, "Bader_charge_e": -1.32}, "emptiest_Mo_site_before_it_was_emptied": {"height_A": 2.61, "neighbours_A": {"Mo": [2.71, 2.71, 2.72, 2.73, 2.73, 2.73, 2.73, 2.76, 3.14, 3.14, 3.14, 3.14, 3.15, 3.19]}, "next_atom_beyond_those_A": 4.44, "Voronoi_volume_A3": 15.6}, "nearest_atom_to_that_site_now_A": 2.61, "Ir_to_that_A": 2.71, "over_the_lowest_form_eV": {"r²SCAN": 0.63}}], "lowest_form_over_the_lowest_state_of_Ir_here_eV": {"r²SCAN": 2.36, "PBEsol": 2.39, "RPBE": 2.16}, "main_hops": [{"hop": 1, "between_forms": ["A", "C"], "atoms_that_move_A": [["Ir", 2.67]], "Ir_at_the_top": {"height_A": 1.29, "neighbours_A": {"Mo": [2.62, 2.63, 2.63, 2.77, 2.77, 2.77, 3.01, 3.07, 3.07]}, "next_atom_beyond_those_A": 3.58, "Voronoi_volume_A3": 18.7, "Bader_charge_e": -1.13}, "top_over_its_two_ends_eV": {"r²SCAN": [0.99, 0.88]}, "top_over_the_lowest_form_eV": {"r²SCAN": 0.99}}, {"hop": 2, "between_forms": ["one that isn't listed", "C"], "atoms_that_move_A": [["Mo", 2.59]], "Mo_at_the_top": {"height_A": 2.01, "neighbours_A": {"Mo": [2.6, 2.66, 2.68, 2.69, 2.72], "Ir": [2.71]}, "next_atom_beyond_those_A": 3.24, "Voronoi_volume_A3": 19.2, "Bader_charge_e": 0.24}, "top_over_the_lowest_form_eV": {"r²SCAN": 1.36}}, {"hop": 3, "between_forms": ["E", "F"], "atoms_that_move_A": [["Ir", 2.63]], "Ir_at_the_top": {"height_A": 1.9, "neighbours_A": {"Mo": [2.64, 2.66, 2.66, 2.67, 2.67, 2.7]}, "next_atom_beyond_those_A": 3.11, "Voronoi_volume_A3": 18.7, "Bader_charge_e": -1.15}, "top_over_its_two_ends_eV": {"r²SCAN": [1.09, 0.98]}, "top_over_the_lowest_form_eV": {"r²SCAN": 1.38}}, {"hop": 4, "between_forms": ["F", "one that isn't listed"], "atoms_that_move_A": [["Mo", 2.68]], "Mo_at_the_top": {"height_A": 2.56, "neighbours_A": {"Mo": [2.61, 2.64, 2.79, 2.85, 2.87, 2.89, 3.02, 3.04], "Ir": [2.68]}, "next_atom_beyond_those_A": 3.45, "Voronoi_volume_A3": 18.5, "Bader_charge_e": 0.21}, "top_over_the_lowest_form_eV": {"r²SCAN": 1.46}}, {"hop": 5, "between_forms": ["G", "I"], "atoms_that_move_A": [["Mo", 2.6]], "Mo_at_the_top": {"height_A": 1.83, "neighbours_A": {"Mo": [2.61, 2.67, 2.71, 2.72, 2.73], "Ir": [2.67]}, "next_atom_beyond_those_A": 3.05, "Voronoi_volume_A3": 18.9, "Bader_charge_e": 0.23}, "top_over_its_two_ends_eV": {"r²SCAN": [0.98, 0.83]}, "top_over_the_lowest_form_eV": {"r²SCAN": 1.47}}, {"hop": 6, "between_forms": ["H", "D"], "atoms_that_move_A": [["Mo", 2.69]], "Mo_at_the_top": {"height_A": 1.32, "neighbours_A": {"Mo": [2.63, 2.63, 2.64, 2.76, 2.77, 2.88, 3.1, 3.1], "Ir": [2.97]}, "next_atom_beyond_those_A": 3.59, "Voronoi_volume_A3": 18.9, "Bader_charge_e": 0.18}, "top_over_its_two_ends_eV": {"r²SCAN": [1.06, 1.44]}, "top_over_the_lowest_form_eV": {"r²SCAN": 1.64}}], "lowest_route_along_[1-10]": {"hops_in_a_repeat": 10, "repeat_A": {"[1-10]": 4.46, "[11-1]": 0.0}, "highest_hop": 5, "migration_barrier_eV": {"r²SCAN": 1.47, "PBEsol": 1.34, "RPBE": 1.29}}, "lowest_route_along_[11-1]": {"hops_in_a_repeat": 5, "repeat_A": {"[1-10]": 0.0, "[11-1]": 2.73}, "highest_hop": 6, "migration_barrier_eV": {"r²SCAN": 1.64, "PBEsol": 1.54, "RPBE": 1.47}}}, {"defect": "Ir as an interstitial, or on a site beside an interstitial Mo atom", "not_calculated": "The learned potential put this defect's forms, and any routes that it found, over 1 eV above another's."}], "result": {"in the perfect crystal": {"carried_in_r²SCAN_by": "Ir in place of Mo, with one Mo vacancy", "activation_energy_eV": {"r²SCAN": 3.78, "PBEsol": 3.62, "RPBE": 3.36}}, "along [1-10]": {"carried_in_r²SCAN_by": "Ir in place of Mo, with one Mo vacancy", "activation_energy_eV": {"r²SCAN": 3.82, "PBEsol": 3.73, "RPBE": 3.46}}, "along [11-1]": {"carried_in_r²SCAN_by": "Ir in place of Mo, with one Mo vacancy", "activation_energy_eV": {"r²SCAN": 4.0, "PBEsol": 3.93, "RPBE": 3.63}}, "segregation_energy_eV_negative_if_bound": {"r²SCAN": -0.57, "PBEsol": -0.56, "RPBE": -0.54}, "easiest_top_over_the_lowest_state_in_the_perfect_crystal_eV": {"r²SCAN": 3.25, "PBEsol": 3.17, "RPBE": 2.91}, "easiest_direction_less_the_perfect_crystal_eV": {"r²SCAN": 0.04, "PBEsol": 0.11, "RPBE": 0.1}, "agreement": "In PBEsol and RPBE the activation energy is higher along the boundary. In r²SCAN the difference is within 0.05 eV of zero. They span 0.07 eV, or 64% of the largest.", "with_the_segregation_energy_counted": {"about": "That difference plus the segregation energy is the change in the activation energy of the flux of Ir, while it's dilute and in equilibrium with the perfect crystal. A strongly bound one soon fills its sites, and then gains less.", "easiest_direction_less_the_perfect_crystal_eV": {"r²SCAN": -0.53, "PBEsol": -0.44, "RPBE": -0.45}, "agreement": "The methods agree on the sign. In r²SCAN, PBEsol and RPBE that flux has a lower activation energy along the boundary. They span 0.09 eV, or 17% of the largest."}, "log10_rates": {"about": "The common logarithm of (kT/h) exp(−E/kT), per second, with that activation energy as E. The prefactor is assumed, and entropies and correlation are left out, so it may be off by a few powers of ten.", "at_100_C": {"easiest direction": {"r²SCAN": -38.7, "PBEsol": -37.5, "RPBE": -33.8, "spread": 4.9}, "perfect crystal": {"r²SCAN": -38.2, "PBEsol": -36.0, "RPBE": -32.5, "spread": 5.7}}, "at_400_C": {"easiest direction": {"r²SCAN": -15.5, "PBEsol": -14.8, "RPBE": -12.8, "spread": 2.7}, "perfect crystal": {"r²SCAN": -15.2, "PBEsol": -14.0, "RPBE": -12.0, "spread": 3.2}}}}, "structures": {"of": "Ir in place of Mo, with one Mo vacancy, at the boundary, relaxed in r²SCAN", "cell_A": [[8.9117, 0.0, 0.0], [4.4559, 8.186, 0.0], [0.0, 0.0, 25.8702]], "boundary_at_z_A": 12.94, "symbols": "Mo Mo Mo Mo Mo Mo Mo Mo Mo Mo Mo Mo Mo Mo Mo Mo Mo Mo Mo Mo Mo Mo Mo Mo Mo Mo Mo Mo Mo Mo Mo Mo Mo Mo Mo Mo Mo Mo Mo Mo Mo Mo Mo Mo Mo Mo Mo Mo Mo Mo Mo Mo Mo Mo Mo Mo Mo Mo Mo Mo Mo Mo Mo Mo Mo Mo Mo Mo Mo Mo Mo Mo Mo Mo Mo Mo Mo Mo Mo Mo Mo Mo Mo Mo Mo Mo Mo Mo Mo Mo Mo Mo Mo Mo Mo Mo Mo Mo Mo Mo Mo Mo Mo Mo Mo Mo Mo Mo Mo Mo Mo Mo Mo Mo Mo Mo Mo Mo Ir", "lowest_form_A": [[2.23, 0.47, 0.0], [0.0, 2.27, 1.36], [0.0, 2.27, 24.51], [6.68, 0.47, 0.0], [4.46, 2.27, 1.36], [4.46, 2.27, 24.51], [6.68, 3.2, 0.0], [4.46, 5.0, 1.36], [4.46, 5.0, 24.51], [6.68, 5.92, 0.0], [4.46, 7.73, 1.36], [4.46, 7.73, 24.51], [11.14, 3.2, 0.0], [8.91, 5.0, 1.36], [8.91, 5.0, 24.51], [11.14, 5.92, 0.0], [8.91, 7.73, 1.36], [8.91, 7.73, 24.51], [2.23, 1.38, 2.62], [-0.0, 0.45, 3.91], [2.22, 2.29, 5.2], [-0.0, 1.39, 6.5], [2.22, 0.48, 7.78], [-0.0, 2.3, 9.11], [2.22, 1.4, 10.34], [2.17, 2.24, 12.9], [-0.01, 0.43, 14.22], [2.2, 1.36, 15.51], [-0.01, 2.26, 16.77], [2.22, 0.45, 18.09], [-0.0, 1.36, 19.39], [2.22, 2.26, 20.68], [-0.0, 0.44, 21.96], [2.23, 1.37, 23.25], [6.68, 1.38, 2.62], [4.45, 0.45, 3.91], [6.68, 2.29, 5.2], [4.45, 1.38, 6.49], [6.68, 0.48, 7.78], [4.45, 2.31, 9.04], [6.68, 1.4, 10.34], [4.45, 0.45, 11.57], [6.72, 2.24, 12.9], [4.45, 0.47, 14.27], [6.7, 1.35, 15.51], [4.45, 2.27, 16.81], [6.68, 0.45, 18.09], [4.45, 1.36, 19.39], [6.68, 2.26, 20.68], [4.45, 0.44, 21.96], [6.68, 1.37, 23.25], [6.68, 4.11, 2.62], [4.45, 3.18, 3.91], [6.68, 5.01, 5.2], [4.45, 4.11, 6.49], [6.68, 3.21, 7.79], [4.45, 5.03, 9.08], [6.68, 4.1, 10.36], [4.45, 3.18, 11.59], [6.66, 4.98, 12.91], [4.45, 3.16, 14.28], [6.69, 4.07, 15.52], [4.45, 4.99, 16.81], [6.68, 3.18, 18.09], [4.45, 4.08, 19.39], [6.68, 4.99, 20.68], [4.45, 3.17, 21.96], [6.68, 4.1, 23.25], [6.68, 6.83, 2.62], [4.45, 5.91, 3.91], [6.68, 7.74, 5.2], [4.45, 6.83, 6.48], [6.69, 5.94, 7.78], [4.45, 7.76, 9.03], [6.66, 6.85, 10.35], [4.45, 6.0, 11.6], [6.68, 7.71, 12.96], [4.45, 5.88, 14.29], [6.68, 6.81, 15.52], [4.45, 7.72, 16.82], [6.68, 5.9, 18.09], [4.45, 6.81, 19.38], [6.68, 7.72, 20.68], [4.45, 5.9, 21.96], [6.68, 6.82, 23.25], [11.14, 4.11, 2.62], [8.91, 3.18, 3.92], [11.14, 5.01, 5.19], [8.91, 4.11, 6.49], [11.14, 3.21, 7.79], [8.91, 5.01, 9.11], [11.14, 4.1, 10.36], [11.15, 4.98, 12.91], [8.9, 3.2, 14.14], [11.12, 4.07, 15.52], [8.91, 4.99, 16.78], [11.13, 3.18, 18.09], [8.91, 4.08, 19.38], [11.14, 4.99, 20.68], [8.91, 3.17, 21.96], [11.14, 4.1, 23.25], [11.14, 6.83, 2.62], [8.91, 5.92, 3.91], [11.14, 7.74, 5.2], [8.91, 6.83, 6.5], [11.13, 5.94, 7.78], [8.91, 7.77, 9.06], [11.15, 6.85, 10.35], [8.9, 5.9, 11.59], [11.13, 7.71, 12.95], [8.9, 5.9, 14.27], [11.13, 6.81, 15.52], [8.91, 7.74, 16.81], [11.13, 5.9, 18.09], [8.91, 6.81, 19.38], [11.14, 7.72, 20.68], [8.91, 5.9, 21.96], [11.14, 6.82, 23.25], [-0.01, 0.59, 11.56]], "top_of_the_easiest_route_A": [[2.23, 0.47, 0.0], [0.0, 2.27, 1.36], [0.0, 2.27, 24.51], [6.68, 0.47, 0.0], [4.46, 2.27, 1.36], [4.46, 2.27, 24.51], [6.68, 3.2, 0.0], [4.46, 5.0, 1.36], [4.46, 5.0, 24.51], [6.68, 5.92, 0.0], [4.46, 7.73, 1.36], [4.46, 7.73, 24.51], [11.14, 3.2, 0.0], [8.91, 5.0, 1.36], [8.91, 5.0, 24.51], [11.14, 5.92, 0.0], [8.91, 7.73, 1.36], [8.91, 7.73, 24.51], [2.23, 1.38, 2.62], [0.0, 0.47, 3.91], [2.23, 2.3, 5.21], [0.01, 1.4, 6.48], [2.23, 0.49, 7.74], [-0.03, 2.35, 9.04], [-0.02, 0.55, 11.6], [2.21, 2.21, 13.0], [-0.03, 0.41, 14.27], [2.21, 1.33, 15.53], [-0.02, 2.25, 16.8], [2.22, 0.43, 18.1], [-0.01, 1.35, 19.39], [2.22, 2.26, 20.68], [-0.01, 0.43, 21.96], [2.22, 1.37, 23.25], [6.69, 1.38, 2.62], [4.45, 0.46, 3.9], [6.68, 2.29, 5.19], [4.46, 1.4, 6.47], [6.7, 0.49, 7.78], [4.49, 2.3, 9.0], [6.67, 1.41, 10.34], [4.46, 0.65, 11.59], [6.64, 2.26, 12.91], [4.45, 0.4, 14.26], [6.66, 1.34, 15.51], [4.44, 2.25, 16.78], [6.67, 0.44, 18.1], [4.44, 1.35, 19.39], [6.67, 2.26, 20.68], [4.45, 0.44, 21.96], [6.68, 1.37, 23.25], [6.68, 4.11, 2.62], [4.46, 3.2, 3.91], [6.68, 5.03, 5.19], [4.46, 4.13, 6.49], [6.69, 3.23, 7.76], [4.49, 5.06, 9.07], [6.66, 4.12, 10.37], [6.67, 4.97, 12.89], [4.43, 3.14, 14.14], [6.66, 4.05, 15.52], [4.44, 4.96, 16.79], [6.67, 3.16, 18.09], [4.45, 4.07, 19.38], [6.67, 4.99, 20.68], [4.45, 3.17, 21.96], [6.68, 4.09, 23.25], [6.68, 6.84, 2.62], [4.46, 5.92, 3.91], [6.68, 7.74, 5.18], [4.45, 6.85, 6.48], [6.69, 5.96, 7.78], [4.47, 7.8, 9.06], [6.7, 6.87, 10.34], [4.46, 6.06, 11.61], [6.7, 7.7, 12.93], [4.44, 5.88, 14.28], [6.67, 6.78, 15.53], [4.44, 7.71, 16.82], [6.67, 5.89, 18.1], [4.44, 6.8, 19.38], [6.68, 7.72, 20.68], [4.45, 5.89, 21.96], [6.68, 6.82, 23.25], [11.14, 4.11, 2.62], [8.91, 3.19, 3.91], [11.14, 5.01, 5.21], [8.92, 4.13, 6.49], [11.15, 3.21, 7.87], [8.9, 5.07, 9.04], [12.48, 3.53, 11.11], [9.0, 3.26, 11.49], [11.1, 5.0, 12.92], [8.88, 3.13, 14.22], [11.12, 4.05, 15.53], [8.9, 4.97, 16.81], [11.13, 3.16, 18.09], [8.9, 4.07, 19.39], [11.13, 4.98, 20.68], [8.9, 3.16, 21.96], [11.14, 4.1, 23.25], [11.14, 6.84, 2.63], [8.91, 5.92, 3.91], [11.14, 7.74, 5.2], [8.92, 6.86, 6.48], [11.14, 5.94, 7.81], [8.9, 7.79, 9.07], [11.13, 6.83, 10.35], [8.92, 5.97, 11.56], [11.11, 7.7, 12.96], [8.9, 5.86, 14.28], [11.12, 6.78, 15.54], [8.9, 7.71, 16.82], [11.13, 5.89, 18.1], [8.9, 6.8, 19.38], [11.13, 7.72, 20.68], [8.9, 5.89, 21.96], [11.14, 6.82, 23.25], [2.17, 1.41, 10.28]]}, "run_times": ["search for forms and paths on the learned potential PET-MAD, 14 runs (119 to 129 atoms): 2 to 1,321 s each on 8 vCPUs (AMD EPYC 9755).", "search for forms and paths on the learned potential PET-MAD, 2 runs (119 to 121 atoms): 708 to 3,283 s each on 16 vCPUs (AMD EPYC 9755, Intel Xeon 6975P-C).", "force constants on the learned potential PET-MAD, from which DFT's optimiser starts, 8 runs (119 to 120 atoms): 39 to 143 s each on 8 vCPUs (AMD EPYC 9755).", "r²SCAN relaxations of forms, paths and saddles in the DFT code, 10 runs (119 to 120 atoms): 14 to 150 s each on one H100.", "r²SCAN single point, with a search for lower electronic states, in the DFT code, 22 runs (119 to 128 atoms): 46 to 69 s each on one H100.", "PBEsol stresses of the perfect crystal, for its lattice, in the DFT code (1 atoms): 5 s on 16 vCPUs (AMD EPYC).", "PBEsol single point, with a search for lower electronic states, in the DFT code, 10 runs (119 to 128 atoms): 20 to 36 s each on one H100.", "RPBE stresses of the perfect crystal, for its lattice, in the DFT code (1 atoms): 4 s on 16 vCPUs (AMD EPYC).", "RPBE single point, with a search for lower electronic states, in the DFT code, 10 runs (119 to 128 atoms): 16 to 33 s each on one H100.", "r²SCAN relaxations of forms, paths and saddles in the DFT code, 6 runs (127 to 128 atoms): 240 to 990 s each on 16 vCPUs (AMD EPYC 9755, Intel Xeon 6975P-C).", "r²SCAN single point, with a search for lower electronic states, in the DFT code (128 atoms): 310 s on 16 vCPUs (AMD EPYC).", "PBEsol single point, with a search for lower electronic states, in the DFT code (128 atoms): 200 s on 16 vCPUs (AMD EPYC).", "RPBE single point, with a search for lower electronic states, in the DFT code (128 atoms): 136 s on 16 vCPUs (AMD EPYC)."]}